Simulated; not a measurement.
{"formula": "ScPd2Zn2", "space_group": "C2/m", "property": "electric field gradients and quadrupole couplings", "method": {"name": "r²SCAN", "program": "our DFT code", "known_error": "In our tests on 74 crystals, 83 quadrupole couplings of various elements lay typically 10% from the measured ones, and within 25% four times in five, though small ones can be far off."}, "notes": ["The gradients are for atoms at rest. Vzz is the tensor's principal value of largest size. A coupling is the size of eQVzz/h, for the isotope's tabulated quadrupole moment Q (Stone, IAEA, INDC(NDS)-0833, 2021).", "The gradient at Pd is what is left of large parts that cancel. In our repeats of gradients over 0.3 × 10²¹ V/m² that passed our other checks, our DFT code's and VASP's sizes differed by over a quarter at 3 of 36 sites of Pd and 12 of 55 of Pt."], "caution": "Some of these results are doubtful; see the notes after them.", "values": {"sites": {"Sc": {"Vzz_1e21_V_per_m2": 4.76, "asymmetry": 0.15, "Vzz_axis": "at 76° to its shortest bond (to Pd)", "isotope": "45Sc", "quadrupole_coupling_size_MHz": 25.3, "highest_NQR_line_MHz": 5.41}, "Pd": {"Vzz_1e21_V_per_m2": -5.51, "asymmetry": 0.18, "isotope": "105Pd", "quadrupole_coupling_size_MHz": 87.9, "highest_NQR_line_MHz": 26.2}, "Zn": {"Vzz_1e21_V_per_m2": 4.29, "asymmetry": 0.89, "isotope": "67Zn", "quadrupole_coupling_size_MHz": 12.7, "highest_NQR_line_MHz": 3.41}}}, "structure": {"cell": {"a": 7.696, "b": 4.505, "c": 4.912, "beta": 111.54}, "sites": [["Sc", "2a", 0, 0, 0], ["Pd", "4i", 0.3807, 0, 0.204], ["Zn", "4i", 0.2483, 0, 0.6372]], "relaxed_in": "r²SCAN", "starting_structure": "a calculated one from the Alexandria database"}, "ground_state": {"method": "r²SCAN", "program": "our DFT code", "energy_above_hull_meV_per_atom": 34, "magnetic_order": "none"}, "notes_on_the_results": {"notes": ["At Pd and Zn, a coarser mesh of k-points may change the gradient by up to a quarter, or by 0.04 × 10²¹ V/m² where it is small.", "Where the asymmetry is near 1, Vzz's sign and axis say little."]}, "run_times": {"this_property": ["Our DFT code, r²SCAN single point with electric field gradients, 2 runs (5 atoms): 14 s (2,352 k-points) and 21 s (4,860 k-points) on 16 vCPUs (AMD EPYC)."]}}